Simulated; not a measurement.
{"material": "MoTeS on MoSi₂N₄", "family": "stacked monolayers of unlike semiconductors", "design": {"first": "MoSi2N4", "second": "MoTeS"}, "what": "The band offsets of one monolayer on another. The barrier for an electron is the second sheet's conduction edge less the first's, and for a hole the first's valence edge less the second's. Where a sheet's two faces are of different elements, the one named last faces the other sheet. A polar sheet's free structure may be given either way up. No sheet's stability was tested. Structures are Cartesian, in Å.", "method": "Each free sheet is relaxed in r²SCAN+rVV10 within its structure type, after a rough relaxation in PBEsol. Its band edges against the vacuum are HSE06's, with r²SCAN's shift by spin–orbit coupling. A slightly strained common cell, relaxed in r²SCAN+rVV10, adds the dipole that joining makes. It stands for a twisted or incommensurate stack, on which the spacing and binding depend. The sheets' mixing of states and screening of each other are left out, as are excitons, and an alloy is one ordered cell. All is in VASP, without spin polarisation.", "check_against_measurements": {"summary": "No barrier for electrons was scored against a measurement in this family. Five between dichalcogenides of Mo, W or Pt were missed by 0.07 eV on average (Baranowski 2017, Li 2021, Catanzaro 2023, Zhao 2024, Zhang 2025). The one that was found for another sheet, from MoS₂ into BN, is converted from two measurements for holes that disagree (Xing 2020, Huberich 2026), and the calculation is 1.3 eV under their mean. The barrier for holes failed its check, mostly through doubtful measurements that it missed by up to 2.8 eV, as from WSe₂ into SnS₂ (Zribi 2019). It was 0.4 to 0.5 eV too small into BN from three dichalcogenides (Ulstrup 2019, Sushko 2020, Magorrian 2022), and 0.4 too large from MoSe₂ into PbI₂ (Xiao 2020). From WS₂ into GaS it is 0.97 eV, against 0.58 for stoichiometric GaS and 0.92 for a sulphur-poor film (Lu 2021). The least change below is a guess from those misses. No binding energy was checked.", "properties": {"barrier for electrons": {"bar": "unchecked", "least_change_taken_as_resolved": "0.6 eV"}}, "failed": {"barrier for holes": "an error in a change of 1.12 eV, against a bar of 0.35 and 1.07 for predicting no change, mostly through three doubtful measurements among nine"}}, "caution": "Some of these results are doubtful; see the notes after them.", "first": {"name": "MoSi2N4", "formula": "MoSi2N4", "structure_type": "seven planes, like MoSi₂N₄", "edges_against_the_facing_vacuum_eV": {"r2SCAN": {"valence": -5.444, "conduction": -3.516}, "HSE06": {"valence": -5.892, "conduction": -3.493}, "HSE06_with_spin_orbit_shift": {"valence": -5.893, "conduction": -3.497}}, "edges_in_this_cell's_zone": ["Γ", "K"], "gap_eV": 2.396, "least_direct_gap_eV": 2.538, "vacuum_rise_from_far_to_facing_side_eV": -0.0, "before_relaxing": {"symbols": ["N", "Si", "N", "Mo", "N", "Si", "N"], "cell": [[2.9484, 0.0, 0.0], [-1.4742, 2.553389, 0.0], [0.0, 0.0, 21.283563]], "positions": [[1.4742, 0.85113, 7.0], [0.0, 1.70226, 7.643982], [0.0, 1.70226, 9.463982], [0.0, 0.0, 10.641782], [0.0, 1.70226, 11.819581], [0.0, 1.70226, 13.639581], [1.4742, 0.85113, 14.283563]]}, "relaxed": {"symbols": ["N", "Si", "N", "Mo", "N", "Si", "N"], "cell": [[2.891217, 0.0, 0.0], [-1.445609, 2.503867, 0.0], [0.0, 0.0, 20.957404]], "positions": [[1.445609, 0.834622, 7.0], [0.0, 1.669245, 7.495911], [0.0, 1.669245, 9.231317], [0.0, -0.0, 10.478702], [0.0, 1.669245, 11.726088], [0.0, 1.669245, 13.461494], [1.445609, 0.834622, 13.957404]]}}, "second": {"name": "MoTeS", "formula": "MoTeS", "structure_type": "trigonal prisms, like MoS₂", "edges_against_the_facing_vacuum_eV": {"r2SCAN": {"valence": -6.036, "conduction": -4.918}, "HSE06": {"valence": -6.316, "conduction": -4.807}, "HSE06_with_spin_orbit_shift": {"valence": -6.302, "conduction": -4.812}}, "edges_in_this_cell's_zone": ["0.06 Å⁻¹ from Γ", "K"], "gap_eV": 1.49, "least_direct_gap_eV": 1.747, "vacuum_rise_from_far_to_facing_side_eV": 1.564, "before_relaxing": {"symbols": ["S", "Mo", "Te"], "cell": [[3.1571, 0.0, 0.0], [-1.57855, 2.734129, 0.0], [0.0, 0.0, 17.622371]], "positions": [[-0.0, 1.822753, 7.0], [0.0, 0.0, 8.576602], [-0.0, 1.822753, 10.622371]]}, "relaxed": {"symbols": ["S", "Mo", "Te"], "cell": [[3.353592, 0.0, 0.0], [-1.676796, 2.904296, 0.0], [0.0, 0.0, 17.358721]], "positions": [[-0.0, 1.936197, 7.0], [-0.0, 0.0, 8.468787], [-0.0, 1.936197, 10.358721]]}}, "alignment": "type II, with electrons in MoTeS and holes in MoSi₂N₄, 1.24 eV apart", "barriers_from_first_into_second_eV": {"electron": -1.155, "hole": 0.249}, "stack": {"principal_strains": [[0.0023, 0.0023], [-0.0022, -0.0022]], "spacing_A": 3.303, "rigid_binding_meV_per_A2": 19.55, "rise_of_second_sheet_by_the_dipole_eV": 0.16, "before_relaxing": {"symbols": ["N", "Si", "N", "Mo", "N", "Si", "N", "N", "Si", "N", "Mo", "N", "Si", "N", "N", "Si", "N", "Mo", "N", "Si", "N", "N", "Si", "N", "Mo", "N", "Si", "N", "S", "Mo", "Te", "S", "Mo", "Te", "S", "Mo", "Te"], "cell": [[5.795528, 0.0, 0.0], [-2.897764, 5.019074, 0.0], [0.0, 0.0, 27.511125]], "positions": [[1.448883, 0.836512, 7.0], [0.0, 1.673025, 7.495911], [0.0, 1.673025, 9.231317], [0.0, 0.0, 10.478702], [0.0, 1.673025, 11.726088], [0.0, 1.673025, 13.461494], [1.448883, 0.836512, 13.957404], [0.0, 3.346049, 7.0], [-1.448882, 4.182562, 7.495911], [-1.448882, 4.182562, 9.231317], [-1.448882, 2.509537, 10.478702], [-1.448882, 4.182562, 11.726088], [-1.448882, 4.182562, 13.461494], [0.0, 3.346049, 13.957404], [4.346646, 0.836512, 7.0], [2.897764, 1.673025, 7.495911], [2.897764, 1.673025, 9.231317], [2.897764, 0.0, 10.478702], [2.897764, 1.673025, 11.726088], [2.897764, 1.673025, 13.461494], [4.346646, 0.836512, 13.957404], [2.897764, 3.346049, 7.0], [1.448882, 4.182562, 7.495911], [1.448882, 4.182562, 9.231317], [1.448882, 2.509537, 10.478702], [1.448882, 4.182562, 11.726088], [1.448882, 4.182562, 13.461494], [2.897764, 3.346049, 13.957404], [2.241843, 0.17, 17.152404], [3.207764, 1.843025, 18.621191], [2.241843, 0.17, 20.511125], [-0.655921, 1.843025, 17.152404], [0.31, 3.516049, 18.621191], [-0.655921, 1.843025, 20.511125], [2.241842, 3.51605, 17.152404], [0.31, 0.17, 18.621191], [2.241842, 3.51605, 20.511125]]}, "relaxed": {"symbols": ["N", "Si", "N", "Mo", "N", "Si", "N", "N", "Si", "N", "Mo", "N", "Si", "N", "N", "Si", "N", "Mo", "N", "Si", "N", "N", "Si", "N", "Mo", "N", "Si", "N", "S", "Mo", "Te", "S", "Mo", "Te", "S", "Mo", "Te"], "cell": [[5.795528, 0.0, 0.0], [-2.897764, 5.019074, 0.0], [0.0, 0.0, 27.618493]], "positions": [[1.448577, 0.836493, 7.000017], [-0.0003, 1.672989, 7.4967], [-0.000333, 1.672987, 9.231731], [-0.000322, 5.8e-05, 10.478286], [-0.001018, 1.673317, 11.725077], [-0.001649, 1.673469, 13.463425], [1.446879, 0.838159, 13.950345], [-0.000301, 3.346025, 7.0002], [-1.449194, 4.182557, 7.496714], [-1.449222, 4.182589, 9.231654], [-1.449247, 2.509584, 10.478053], [-1.448476, 4.182962, 11.724144], [-1.448188, 4.183379, 13.461652], [0.000149, 3.346771, 13.953952], [4.34635, 0.836488, 7.0], [2.897463, 1.673002, 7.496684], [2.89744, 1.67303, 9.231597], [2.897561, -4.6e-05, 10.477798], [2.897461, 1.672507, 11.723986], [2.897344, 1.672395, 13.461256], [4.344919, 0.834712, 13.952324], [2.897459, 3.346035, 7.000192], [1.448586, 4.182554, 7.496723], [1.448637, 4.182516, 9.231692], [1.448457, 2.509439, 10.478204], [1.448535, 4.18233, 11.724484], [1.449085, 4.181783, 13.462268], [2.900112, 3.345244, 13.946062], [2.246158, 0.166937, 17.253256], [3.208403, 1.842993, 18.723623], [2.24168, 0.170406, 20.618305], [-0.651552, 1.845223, 17.252342], [0.310542, 3.516159, 18.727117], [-0.656165, 1.84264, 20.618168], [2.239821, 3.517389, 17.255858], [0.310737, 0.170194, 18.724176], [2.242308, 3.515968, 20.618493]]}}, "notes_on_the_results": {"warnings": ["One barrier is too near zero for this method to settle the type of alignment."]}, "run_times": ["r²SCAN+rVV10 relaxation of a free sheet in VASP, on 11×11 k-points (7 atoms): 274 s on 16 vCPUs (AMD EPYC).", "r²SCAN and HSE06 bands of a free sheet in VASP, on 18×18 k-points, 2 runs (3 to 7 atoms): 262 to 652 s each on 16 vCPUs (AMD EPYC, Intel Xeon).", "r²SCAN bands of a free sheet with spin–orbit coupling in VASP, on 36×36 k-points, 2 runs (3 to 7 atoms): 470 to 865 s each on 16 vCPUs (AMD EPYC, Intel Xeon).", "r²SCAN+rVV10 relaxation of a free sheet in VASP, on 10×10 k-points (3 atoms): 472 s on 16 vCPUs (Intel Xeon).", "r²SCAN+rVV10 search for the stack's spacing in VASP, on 4×4 k-points (37 atoms): 760 s on 16 vCPUs (Intel Xeon).", "r²SCAN+rVV10 relaxation of the stack in VASP, on 4×4 k-points (37 atoms): 686 s on 16 vCPUs (Intel Xeon).", "r²SCAN+rVV10 energy and dipole of the stack in VASP, on 4×4 k-points (37 atoms): 1,627 s on 16 vCPUs (AMD EPYC).", "r²SCAN+rVV10 energy and dipole of the stack's lower sheet in VASP, on 4×4 k-points (28 atoms): 268 s on 16 vCPUs (AMD EPYC).", "r²SCAN+rVV10 energy and dipole of the stack's upper sheet in VASP, on 4×4 k-points (9 atoms): 152 s on 16 vCPUs (Intel Xeon)."]}